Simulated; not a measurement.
{"formula": "Si2TeSe3", "space_group": "Cm", "property": "spin–orbit splittings at the band edges", "method": {"name": "r²SCAN with spin–orbit coupling", "program": "dft", "known_error": "In our tests on 11 semiconductors with no atom heavier than tellurium, r²SCAN's split-off energies were typically 5% under the measured ones (in Carrier and Wei, arXiv:cond-mat/0403409), while its gaps are usually too narrow, and its spin splittings have had only one test against measurement (Sakano et al., arXiv:1205.3005)."}, "notes": ["The bands, and so the gap, were made self-consistent with spin–orbit coupling, with no atom moved.", "Coordinates of k are in the reciprocal axes of the conventional cell.", "The remaining notes are on the crystal's structure and ground state.", "The gap in r²SCAN+rVV10 is typically 20 to 30% too narrow, by our tests."], "values": {"r²SCAN_gap_without_the_coupling_eV": 1.52, "r²SCAN_gap_with_the_coupling_eV": 1.52, "valence_top_at": "near k = (0.58, 0, −0.63)", "conduction_bottom_at": "near k = (1, 0.01, 0)", "valence_spin_splitting_meV": 1, "conduction_spin_splitting_meV": 1, "conduction_spin_splitting_coefficient_α_eV_Å": "under 0.05"}, "structure": {"cell": {"a": 11.357, "b": 5.985, "c": 6.254, "beta": 122.03}, "sites": [["Si", "4b", 0, 0.2455, 0], ["Te", "2a", 0.3642, 0, 0.6308], ["Se", "2a", 0.1268, 0, 0.9207], ["Se", "2a", 0.6198, 0, 0.3191], ["Se", "2a", 0.8801, 0, 0.0958]], "relaxed_in": "r²SCAN+rVV10", "starting_structure": "a calculated one from the Open Quantum Materials Database"}, "ground_state": {"method": "r²SCAN+rVV10", "program": "dft", "energy_above_hull_meV_per_atom": 31, "magnetic_order": "none"}, "notes_on_the_results": {"notes": ["Without the coupling, neither edge is a threefold level that lies clear of the other bands, so no split-off energy is given.", "Spins at the valence edge: the band's two branches lie within 1 meV of each other. The edge is a valley away from the k-points at which time reversal makes them meet, so it has no Rashba coefficient. Of such points the band comes nearest to the edge at the zone-boundary point k = (1, 0, −0.5), 52 meV lower, near which its branches part by 2αk, with α of 0.08 eV Å along [0 1 0] and next to nothing across it.", "Spins at the conduction edge: the band's two branches lie within 1 meV of each other. Near the zone-boundary point k = (1, 0, 0) they have no splitting that is linear in k, or one with a coefficient under 0.05 eV Å."]}, "run_times": {"this_property": ["r²SCAN single point, 2 runs (6 atoms): 5 s (48 k-points) and 25 s (240 k-points) on 4 vCPUs.", "r²SCAN single point with band energies, 2 runs (6 atoms, 48 k-points): 8 s (bands at 15 k-points) and 15 s (bands at 116 k-points) on 4 vCPUs (AMD EPYC).", "r²SCAN+SOC single point with band energies (6 atoms, 48 k-points, with a search for the band edges): 49 s on 16 vCPUs (AMD EPYC).", "Together these used 17 vCPU-minutes."]}}